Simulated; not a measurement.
{"material": "amorphous SiO₂/largely crystalline HfO₂ with an oxide layer of 75% Ga and 25% Mo", "family": "dipole layers between amorphous silica and largely crystalline hafnia", "design": {"dopant": "Mo", "codopant": "Ga", "share": 75}, "added_cations_1e14_per_cm2": {"Ga": 5.44, "Mo": 1.81}, "method": "Learned potentials made this structure. NEP89 quenched the two films, and PET-MAD relaxed them, and then, with every mass set to 25 u, melted the middle of the stack at 5000 K, held it at 3200 K for 4.5 ps, cooled it to 1400 K in 9 ps and then to 100 K, and relaxed it. r²SCAN at 500 eV (PAW, Γ point, dipole correction) then relaxed it for up to 12 steps, towards 0.12 eV/Å. Atoms tagged 0 stayed where the potentials put them, and those tagged 2 moved as one body. The undoped stacks' and crystalline oxides' values were calculated beforehand in the DFT code, with the same PAW files. A threshold shift is the vacuum step of a blank, which is the same stack with a layer of HfO₂, less this stack's.", "check_against_measurements": "This method missed its check: for six elements, differences between mean shifts were 0.32 V off, where 0.25 was allowed and predicting no change gives 0.44. That supports a large change's direction, and not its size. The other quantities are unchecked. No measured shift was compared for Ga. No measured shift was compared for Mo.", "limits": "There is no silicon channel, gate metal or fixed charge, and the layer was put at the interface by hand. The potentials have no explicit long-range electrostatics. PET-MAD's energies favour large dipoles more than r²SCAN's do, so it probably exaggerates differences between layers. The slab's free faces can set its gap. The melt's height is fixed by an assumed volume for each oxide, which the added thickness mostly repeats.", "note": "This is one small glass. Its step scatters from glass to glass by 0.6 to 1.2 V, depending on the layer, so only the mean of many is a prediction. A state's shares are as the DFT code divides it among the atoms, and another division would give other shares.", "zero_of_the_shifts": "The blank only adds HfO₂ to HfO₂, which should shift nothing, yet its vacuum step lies 0.26 ± 0.05 V from that of the stack with no layer, for an unknown cause. So the zero of these shifts is unsure by about that much, and those from the blank were mostly more negative than the measured ones.", "threshold_shift_of_all_cells_V": {"mean": 0.204, "standard_error": 0.068, "cells": 126, "mean_from_the_stack_with_no_layer": 0.467}, "r2SCAN": {"vacuum_step_hafnia_less_silica_eV": -1.915, "slab_gap_eV": 2.699, "highest_filled_state_shares": {"O": 0.94, "Si": 0.0, "Hf": 0.04, "Ga": 0.01, "Mo": 0.0}, "lowest_empty_state_shares": {"O": 0.38, "Si": 0.0, "Hf": 0.02, "Ga": 0.02, "Mo": 0.58}, "threshold_shift_V": 0.054, "largest_force_left_eV_per_angstrom": 0.1, "dopants": {"Ga": {"effective_coordination_number": 3.9, "oxygen_bond_angstrom": 1.867, "share_of_its_oxygens_on_Si": 0.05, "share_of_its_oxygens_on_Hf": 0.74}, "Mo": {"effective_coordination_number": 4.13, "oxygen_bond_angstrom": 1.809, "share_of_its_oxygens_on_Si": 0.3, "share_of_its_oxygens_on_Hf": 0.2}}, "Si_O_Si_bridges": 46, "oxygens_on_one_Si": 4, "O_O_bonds": 0}, "structure_from_the_learned_potentials": {"cell_angstrom": [10.5, 10.5, 29.0], "elements": "O O O O Si O Si O O O O O Si O O Si Si Si O Si Si O O O Si O Si O O Si O O O Si O O O O O Si Si O O Si O O O O O Si Si O O O O O O Si Si O Si O O O Si Si O O Si O O Si O Hf Hf O O O O O O O O O O O O Hf O O Hf Hf O O O Hf Hf O O Hf O Hf Hf O Hf Hf Hf Hf O O Hf O Hf O O O O O O O O O O Hf O O O O Hf Hf Hf Hf O O O O Hf O Hf O O Hf O O O O O O O O Ga Mo O Ga O Ga Ga O O Mo O Ga O O Ga O O", "tags": "01001111001000010100011011110001001000001110110010001011111100011010110121211222221112211222122211121112112111222212111121112122211212222221211111111111111111111111111", "positions_angstrom": [[7.958, 3.794, 7.56], [6.034, 8.447, 9.97], [5.118, 6.359, 5.26], [9.864, 5.05, 6.009], [2.891, 9.705, 9.444], [0.71, 2.839, 9.593], [3.303, 4.356, 11.019], [6.197, 10.049, 11.981], [9.252, 0.925, 7.711], [0.346, 1.408, 5.578], [4.803, 4.018, 11.548], [6.62, 9.999, 7.574], [1.799, 3.466, 8.522], [5.679, 4.941, 7.349], [5.818, 0.955, 5.401], [0.136, 7.714, 12.087], [1.825, 1.175, 6.256], [5.915, 8.482, 11.609], [1.164, 7.209, 6.467], [4.845, 2.131, 5.952], [5.746, 4.946, 5.716], [6.459, 3.662, 9.615], [6.716, 2.205, 11.763], [1.703, 10.051, 6.261], [0.905, 1.346, 10.207], [4.524, 7.878, 12.254], [8.041, 6.327, 11.686], [7.363, 4.843, 11.828], [5.318, 7.782, 7.59], [0.31, 5.913, 7.041], [3.46, 8.271, 5.915], [2.236, 3.675, 12.043], [8.858, 8.914, 8.74], [5.643, 9.071, 8.523], [2.822, 8.74, 10.711], [2.117, 8.838, 8.34], [7.311, 4.863, 5.251], [4.976, 3.59, 5.2], [1.847, 2.175, 7.544], [2.095, 8.552, 6.742], [9.399, 7.49, 9.336], [10.348, 9.143, 12.771], [7.726, 0.502, 10.001], [9.296, 1.217, 6.082], [1.686, 7.336, 12.554], [3.085, 3.843, 9.454], [4.357, 10.012, 8.841], [9.771, 6.56, 8.066], [8.274, 6.612, 10.102], [6.4, 3.652, 8.033], [5.002, 7.804, 5.99], [8.697, 2.614, 5.506], [0.077, 7.772, 10.44], [8.28, 0.032, 5.532], [10.295, 0.245, 9.88], [8.571, 0.53, 12.554], [3.186, 5.988, 10.951], [8.952, 0.02, 9.033], [7.307, 0.699, 11.583], [0.159, 1.076, 14.085], [6.719, 10.214, 5.937], [3.318, 1.574, 5.678], [5.481, 2.404, 7.462], [0.875, 1.471, 11.794], [9.643, 10.379, 13.592], [8.514, 4.124, 6.063], [2.314, 0.662, 9.787], [6.064, 8.851, 5.312], [6.354, 3.691, 11.221], [7.045, 7.495, 12.215], [1.253, 4.799, 7.773], [3.062, 7.447, 11.638], [6.296, 2.395, 21.977], [9.194, 9.352, 19.542], [7.76, 2.393, 23.369], [2.391, 0.976, 19.488], [10.388, 4.661, 20.15], [1.042, 5.896, 21.98], [1.043, 9.4, 21.976], [1.045, 2.398, 21.986], [9.018, 9.408, 21.779], [3.807, 7.649, 23.736], [10.134, 0.532, 20.231], [9.484, 6.581, 12.452], [0.2, 2.864, 16.758], [6.613, 4.141, 23.799], [3.77, 9.41, 21.78], [0.758, 0.94, 18.119], [2.027, 0.501, 16.598], [3.805, 4.147, 23.746], [5.183, 7.644, 22.27], [7.765, 5.892, 23.368], [7.71, 1.719, 15.455], [1.368, 7.648, 23.788], [9.021, 2.396, 21.787], [5.177, 0.646, 22.269], [6.178, 1.422, 16.612], [8.535, 4.584, 15.688], [4.781, 5.323, 17.895], [10.427, 0.648, 22.271], [7.769, 2.673, 17.822], [6.416, 4.144, 18.554], [3.032, 9.489, 19.831], [6.618, 7.643, 23.795], [3.666, 5.925, 19.575], [6.092, 9.403, 19.234], [7.765, 9.397, 23.365], [3.763, 2.45, 19.602], [7.652, 5.708, 17.964], [4.834, 0.383, 20.163], [2.515, 5.896, 23.365], [6.292, 9.395, 21.98], [2.514, 2.397, 23.374], [9.052, 4.147, 23.743], [2.544, 4.169, 19.751], [1.361, 0.645, 23.798], [9.395, 0.26, 17.8], [2.791, 3.022, 17.531], [1.133, 9.462, 18.741], [7.784, 4.051, 20.01], [9.052, 0.645, 23.744], [10.182, 7.565, 20.058], [5.057, 4.227, 20.157], [8.849, 5.893, 19.708], [6.61, 0.646, 23.794], [5.37, 2.314, 18.391], [3.803, 0.648, 23.742], [1.364, 4.149, 23.8], [10.43, 7.648, 22.267], [8.625, 2.04, 19.717], [0.906, 7.518, 18.177], [10.429, 4.145, 22.274], [7.586, 8.1, 19.605], [9.02, 5.898, 21.783], [9.057, 7.649, 23.736], [3.772, 5.893, 21.783], [2.514, 9.4, 23.364], [3.77, 2.4, 21.788], [5.177, 4.142, 22.274], [2.357, 7.499, 19.678], [6.294, 5.891, 21.984], [0.935, 4.148, 18.409], [4.914, 7.754, 20.115], [4.489, 0.363, 15.876], [2.113, 5.826, 17.735], [2.166, 8.144, 16.44], [3.173, 5.327, 15.157], [6.794, 9.976, 17.304], [7.572, 0.288, 19.784], [9.449, 8.208, 17.571], [3.242, 1.841, 16.003], [8.893, 6.176, 16.373], [0.09, 3.752, 13.754], [8.971, 2.781, 16.207], [10.461, 2.527, 19.114], [8.531, 9.569, 16.571], [3.88, 4.412, 16.542], [2.546, 2.368, 14.414], [8.951, 9.699, 14.869], [1.183, 2.561, 13.275], [0.09, 6.512, 15.662], [3.279, 9.615, 16.596], [4.898, 2.964, 15.922], [4.157, 9.318, 18.192], [1.949, 6.447, 15.712], [7.821, 7.279, 15.665], [10.11, 5.759, 18.03]]}, "structure_after_r2SCAN": {"cell_angstrom": [10.5, 10.5, 29.0], "elements": "O O O O Si O Si O O O O O Si O O Si Si Si O Si Si O O O Si O Si O O Si O O O Si O O O O O Si Si O O Si O O O O O Si Si O O O O O O Si Si O Si O O O Si Si O O Si O O Si O Hf Hf O O O O O O O O O O O O Hf O O Hf Hf O O O Hf Hf O O Hf O Hf Hf O Hf Hf Hf Hf O O Hf O Hf O O O O O O O O O O Hf O O O O Hf Hf Hf Hf O O O O Hf O Hf O O Hf O O O O O O O O Ga Mo O Ga O Ga Ga O O Mo O Ga O O Ga O O", "tags": "01001111001000010100011011110001001000001110110010001011111100011010110121211222221112211222122211121112112111222212111121112122211212222221211111111111111111111111111", "positions_angstrom": [[7.958, 3.794, 7.56], [6.049, 8.475, 9.976], [5.118, 6.359, 5.26], [9.864, 5.05, 6.009], [2.887, 9.722, 9.426], [0.702, 2.85, 9.586], [3.331, 4.429, 10.975], [6.238, 10.1, 11.987], [9.252, 0.925, 7.711], [0.346, 1.408, 5.578], [4.811, 4.064, 11.537], [6.62, 9.999, 7.574], [1.799, 3.466, 8.522], [5.679, 4.941, 7.349], [5.818, 0.955, 5.401], [0.174, 7.753, 12.052], [1.825, 1.175, 6.256], [5.944, 8.537, 11.611], [1.164, 7.209, 6.467], [4.845, 2.131, 5.952], [5.746, 4.946, 5.716], [6.464, 3.688, 9.616], [6.738, 2.252, 11.763], [1.703, 10.051, 6.261], [0.918, 1.359, 10.193], [4.543, 7.946, 12.251], [8.057, 6.376, 11.694], [7.366, 4.896, 11.836], [5.318, 7.782, 7.59], [0.31, 5.913, 7.041], [3.46, 8.271, 5.915], [2.23, 3.81, 11.999], [8.858, 8.914, 8.74], [5.643, 9.071, 8.523], [2.818, 8.798, 10.723], [2.117, 8.838, 8.34], [7.311, 4.863, 5.251], [4.976, 3.59, 5.2], [1.847, 2.175, 7.544], [2.095, 8.552, 6.742], [9.412, 7.495, 9.327], [10.432, 9.223, 12.662], [7.717, 0.527, 9.974], [9.296, 1.217, 6.082], [1.718, 7.353, 12.537], [3.091, 3.865, 9.44], [4.357, 10.012, 8.841], [9.771, 6.56, 8.066], [8.282, 6.646, 10.113], [6.4, 3.652, 8.033], [5.002, 7.804, 5.99], [8.697, 2.614, 5.506], [0.111, 7.765, 10.408], [8.28, 0.032, 5.532], [10.28, 0.275, 9.909], [8.641, 0.607, 12.475], [3.241, 6.061, 10.892], [8.955, 0.025, 9.033], [7.335, 0.752, 11.556], [0.234, 1.145, 14.03], [6.719, 10.214, 5.937], [3.318, 1.574, 5.678], [5.481, 2.404, 7.462], [1.029, 1.496, 11.776], [9.734, 10.461, 13.491], [8.514, 4.124, 6.063], [2.307, 0.684, 9.712], [6.064, 8.851, 5.312], [6.368, 3.738, 11.218], [7.07, 7.551, 12.226], [1.253, 4.799, 7.773], [3.092, 7.497, 11.622], [6.53, 2.51, 21.806], [9.438, 9.472, 19.393], [7.995, 2.508, 23.199], [2.62, 1.124, 19.326], [10.636, 4.774, 19.986], [1.277, 6.011, 21.81], [1.277, 9.515, 21.806], [1.28, 2.514, 21.816], [9.253, 9.524, 21.608], [4.041, 7.764, 23.565], [10.38, 0.662, 20.061], [9.504, 6.647, 12.452], [0.462, 2.994, 16.597], [6.847, 4.256, 23.628], [4.004, 9.525, 21.61], [0.988, 1.063, 17.947], [2.282, 0.629, 16.46], [4.039, 4.262, 23.576], [5.417, 7.759, 22.1], [8.0, 6.008, 23.198], [7.958, 1.852, 15.279], [1.602, 7.763, 23.618], [9.255, 2.512, 21.617], [5.411, 0.761, 22.098], [6.43, 1.558, 16.431], [8.78, 4.715, 15.559], [5.04, 5.453, 17.721], [10.661, 0.764, 22.101], [8.007, 2.806, 17.632], [6.669, 4.266, 18.39], [3.247, 9.64, 19.667], [6.852, 7.759, 23.624], [3.919, 6.068, 19.402], [6.328, 9.526, 19.084], [8.0, 9.512, 23.195], [3.998, 2.594, 19.411], [7.909, 5.837, 17.823], [5.059, 0.498, 19.995], [2.749, 6.011, 23.195], [6.527, 9.51, 21.81], [2.748, 2.512, 23.204], [9.287, 4.263, 23.572], [2.792, 4.31, 19.587], [1.595, 0.761, 23.627], [9.625, 0.376, 17.637], [3.057, 3.156, 17.381], [1.364, 9.59, 18.58], [8.024, 4.162, 19.85], [9.286, 0.76, 23.573], [10.426, 7.688, 19.911], [5.304, 4.348, 19.981], [9.107, 6.017, 19.549], [6.844, 0.761, 23.624], [5.627, 2.432, 18.221], [4.037, 0.764, 23.572], [1.599, 4.265, 23.63], [10.664, 7.764, 22.096], [8.86, 2.169, 19.536], [1.167, 7.662, 18.001], [10.663, 4.26, 22.104], [7.829, 8.231, 19.439], [9.254, 6.014, 21.612], [9.291, 7.765, 23.566], [4.007, 6.009, 21.612], [2.748, 9.516, 23.194], [4.004, 2.516, 21.618], [5.412, 4.257, 22.103], [2.599, 7.63, 19.509], [6.528, 6.007, 21.813], [1.184, 4.274, 18.243], [5.166, 7.843, 19.947], [4.734, 0.496, 15.723], [2.364, 5.96, 17.561], [2.412, 8.275, 16.277], [3.401, 5.452, 14.986], [7.006, 10.111, 17.164], [7.81, 0.412, 19.632], [9.679, 8.317, 17.434], [3.489, 1.969, 15.842], [9.138, 6.304, 16.237], [0.094, 3.791, 13.695], [9.25, 2.9, 15.994], [10.679, 2.66, 18.933], [8.725, 9.659, 16.461], [4.145, 4.556, 16.357], [2.632, 2.495, 14.336], [9.046, 9.748, 14.746], [1.252, 2.656, 13.219], [0.329, 6.656, 15.511], [3.531, 9.745, 16.423], [5.134, 3.095, 15.744], [4.376, 9.437, 18.038], [2.184, 6.575, 15.548], [8.043, 7.393, 15.546], [10.371, 5.891, 17.874]]}, "run_times": ["melt and quench of 2 cells with the learned potential PET-MAD, 64 runs (167 atoms): 2,276 to 6,122 s each on 4 vCPUs (AMD EPYC, Intel Xeon).", "r²SCAN relaxation, 128 runs (167 atoms): 87 to 890 s each on 16 vCPUs (AMD EPYC, Intel Xeon).", "HSE06 single point, 4 runs (167 atoms): 673 to 1,024 s each on 16 vCPUs (AMD EPYC, Intel Xeon)."]}